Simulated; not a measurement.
{"material": "amorphous Al₀.₅Sc₀.₅O₁.₀₉N₀.₂₇ on GaN", "family": "amorphous insulators on GaN and silicon carbide", "design": {"channel": "GaN", "host": "Al", "guest": "Sc", "share": 0.5, "nitrogen": 0.2}, "what": "one periodic stack of amorphous Al₀.₅Sc₀.₅O₁.₀₉N₀.₂₇ and GaN(0001), with two interfaces", "formula": "Al26Ga120Sc26H18N136O63", "method": "Quenched from the melt with the learned potential PET-MAD, and partly relaxed in r²SCAN with the channel's inner planes held. The barriers use this stack's line-up, HSE06 edges for the channel, and dielectric-dependent PBE0 edges for the vibrating glass. The channel is two mirrored halves, whose backs are capped with hydrogen and face each other across a gap.", "check_against_measurements": {"summary": "Barriers for holes were compared with 18 photoemission values from three groups, mostly of simple oxides on GaN. A change of insulator within one group's values was 0.63 eV off, against 1.03 eV for predicting no change, but among the metal oxides alone it was hardly better than predicting no change. Barriers for electrons failed the same check (1.6 eV off, no better than no change), and oxynitrides, the interface's own dipole and the other properties are unchecked.", "properties": {"barrier for holes": {"bar": "missed, with an error in a change of 0.63 eV, where 0.5 was allowed and predicting no change gives 1.03", "least_change_taken_as_resolved": "0.65 eV"}}, "failed": {"barrier for electrons": "an error in a change of 1.63 eV, against a bar of 0.50 and 1.60 for predicting no change"}}, "known_limit": "Against 12 measured cases on GaN and SiC, ten of this method's conduction edges were within about 0.8 eV, as often high as low. MgO's was about 3 eV too low, and that of an oxide of Al and Ti 1.5 eV too high. So a change in the barrier for electrons between insulators was no better than predicting none.", "caveats": ["By our own rule, a cell is partly crystallised if its cations' strongest Bragg peak is over half a perfect crystal's. Glassy ones have 0.15 to 0.4 of it, and some lie between.", "The hybrid's gaps of these glasses can miss those of real films by about 2 eV either way. Silica's is 9.9 eV against a measured 8.9 (Afanas'ev and Stesmans, 2000), and MgO's barriers on GaN are 2.3 eV for holes and 0.1 for electrons, against a measured 1.2 and 2.8 (Supardan and colleagues, 2019)."], "against_photoemission": "This very pair wasn't compared. In the check's Al₂O₃ on GaN, the insulator's conduction edge over the channel's valence edge is 0.13 eV above the median of 3 series of measurements (whose values span 0.8 eV), and the barrier for holes is within 0.1 eV of the median of 2 series of measurements (whose values span 0.8 eV). In the check's Al₀.₆₄Ti₀.₃₆O₁.₆₈ on GaN, the insulator's conduction edge over the channel's valence edge is 1.55 eV above one group's measured value, and the barrier for holes is 0.66 eV above one group's measured value. Nitrogen moves the valence edge, and this design may miss by another amount.", "quench_ps": 13.8, "partly_crystallised": false, "strongest_bragg_peak_of_the_cations": 0.238, "barriers_ev": {"electrons": 1.812, "holes": 0.081}, "r2scan_gap_at_one_k_point_ev": 1.883, "largest_force_left_ev_angstrom": 0.124, "structure_from_learned_potential": {"lattice_angstrom": [[9.567, 5.524, 0.0], [-9.567, 5.524, 0.0], [0.0, 0.0, 46.696]], "sites_fractional": [["Ga", 0.0033, 0.5071, 0.599], ["Ga", 0.1702, 0.8379, 0.6015], ["Ga", 0.0005, 0.0054, 0.6037], ["Ga", 0.1752, 0.3415, 0.6019], ["Ga", 0.3326, 0.6741, 0.6003], ["Ga", 0.3265, 0.1611, 0.5988], ["Ga", 0.5031, 0.5115, 0.6003], ["Ga", 0.6669, 0.8432, 0.6013], ["Ga", 0.5014, 0.0045, 0.5999], ["Ga", 0.6685, 0.3401, 0.5996], ["Ga", 0.8363, 0.6701, 0.6008], ["Ga", 0.8389, 0.1748, 0.6009], ["N", 0.168, 0.6734, 0.5858], ["N", 0.3341, 0.0007, 0.5857], ["N", 0.1653, 0.1705, 0.5871], ["N", 0.337, 0.508, 0.5871], ["N", 0.5012, 0.838, 0.5869], ["N", 0.497, 0.3378, 0.5885], ["N", 0.6707, 0.6757, 0.5876], ["N", 0.8341, 0.0051, 0.5877], ["N", 0.67, 0.173, 0.5871], ["N", 0.8337, 0.5042, 0.5861], ["N", 0.0025, 0.8389, 0.5888], ["N", 0.0069, 0.3406, 0.5874], ["Ga", 0.1671, 0.668, 0.5448], ["Ga", 0.3331, 0.9993, 0.5446], ["Ga", 0.1656, 0.1669, 0.5455], ["Ga", 0.3333, 0.5006, 0.5452], ["Ga", 0.5003, 0.8336, 0.5452], ["Ga", 0.4994, 0.3339, 0.5454], ["Ga", 0.6674, 0.6682, 0.5454], ["Ga", 0.8338, 0.0005, 0.5458], ["Ga", 0.6674, 0.1672, 0.5452], ["Ga", 0.8335, 0.5007, 0.5447], ["Ga", 0.0009, 0.8347, 0.5461], ["Ga", 0.0012, 0.3341, 0.5454], ["N", 0.0, 0.5, 0.5315], ["N", 0.1667, 0.8333, 0.5315], ["N", 0.0, 0.0, 0.5315], ["N", 0.1667, 0.3333, 0.5315], ["N", 0.3333, 0.6667, 0.5315], ["N", 0.3333, 0.1667, 0.5315], ["N", 0.5, 0.5, 0.5315], ["N", 0.6667, 0.8333, 0.5315], ["N", 0.5, 0.0, 0.5315], ["N", 0.6667, 0.3333, 0.5315], ["N", 0.8333, 0.6667, 0.5315], ["N", 0.8333, 0.1667, 0.5315], ["Ga", 0.0, 0.5, 0.4896], ["Ga", 0.1667, 0.8333, 0.4896], ["Ga", 0.0, 0.0, 0.4896], ["Ga", 0.1667, 0.3333, 0.4896], ["Ga", 0.3333, 0.6667, 0.4896], ["Ga", 0.3333, 0.1667, 0.4896], ["Ga", 0.5, 0.5, 0.4896], ["Ga", 0.6667, 0.8333, 0.4896], ["Ga", 0.5, 0.0, 0.4896], ["Ga", 0.6667, 0.3333, 0.4896], ["Ga", 0.8333, 0.6667, 0.4896], ["Ga", 0.8333, 0.1667, 0.4896], ["N", 0.1667, 0.6667, 0.4759], ["N", 0.3333, 1.0, 0.4759], ["N", 0.1667, 0.1667, 0.4759], ["N", 0.3333, 0.5, 0.4759], ["N", 0.5, 0.8333, 0.4759], ["N", 0.5, 0.3333, 0.4759], ["N", 0.6667, 0.6667, 0.4759], ["N", 0.8333, 1.0, 0.4759], ["N", 0.6667, 0.1667, 0.4759], ["N", 0.8333, 0.5, 0.4759], ["N", 0.0, 0.8333, 0.4759], ["N", 1.0, 0.3333, 0.4759], ["Ga", 0.1667, 0.6667, 0.434], ["Ga", 0.3333, 1.0, 0.434], ["Ga", 0.1667, 0.1667, 0.434], ["Ga", 0.3333, 0.5, 0.434], ["Ga", 0.5, 0.8333, 0.434], ["Ga", 0.5, 0.3333, 0.434], ["Ga", 0.6667, 0.6667, 0.434], ["Ga", 0.8333, 1.0, 0.434], ["Ga", 0.6667, 0.1667, 0.434], ["Ga", 0.8333, 0.5, 0.434], ["Ga", 0.0, 0.8333, 0.434], ["Ga", 1.0, 0.3333, 0.434], ["N", 0.0, 0.5, 0.4203], ["N", 0.1667, 0.8333, 0.4203], ["N", 0.0, 0.0, 0.4203], ["N", 0.1667, 0.3333, 0.4203], ["N", 0.3333, 0.6667, 0.4203], ["N", 0.3333, 0.1667, 0.4203], ["N", 0.5, 0.5, 0.4203], ["N", 0.6667, 0.8333, 0.4203], ["N", 0.5, 0.0, 0.4203], ["N", 0.6667, 0.3333, 0.4203], ["N", 0.8333, 0.6667, 0.4203], ["N", 0.8333, 0.1667, 0.4203], ["Ga", 0.0, 0.5, 0.3784], ["Ga", 0.1667, 0.8333, 0.3784], ["Ga", 0.0, 0.0, 0.3784], ["Ga", 0.1667, 0.3333, 0.3784], ["Ga", 0.3333, 0.6667, 0.3784], ["Ga", 0.3333, 0.1667, 0.3784], ["Ga", 0.5, 0.5, 0.3784], ["Ga", 0.6667, 0.8333, 0.3784], ["Ga", 0.5, 0.0, 0.3784], ["Ga", 0.6667, 0.3333, 0.3784], ["Ga", 0.8333, 0.6667, 0.3784], ["Ga", 0.8333, 0.1667, 0.3784], ["N", 0.1667, 0.6667, 0.3647], ["N", 0.3333, 1.0, 0.3647], ["N", 0.1667, 0.1667, 0.3647], ["N", 0.3333, 0.5, 0.3647], ["N", 0.5, 0.8333, 0.3647], ["N", 0.5, 0.3333, 0.3647], ["N", 0.6667, 0.6667, 0.3647], ["N", 0.8333, 1.0, 0.3647], ["N", 0.6667, 0.1667, 0.3647], ["N", 0.8333, 0.5, 0.3647], ["N", 0.0, 0.8333, 0.3647], ["N", 1.0, 0.3333, 0.3647], ["H", 0.3333, 1.0, 0.3428], ["H", 0.1667, 0.1667, 0.3428], ["H", 0.3333, 0.5, 0.3428], ["H", 0.5, 0.8333, 0.3428], ["H", 0.6667, 0.6667, 0.3428], ["H", 0.6667, 0.1667, 0.3428], ["H", 0.8333, 0.5, 0.3428], ["H", 0.0, 0.8333, 0.3428], ["H", 1.0, 0.3333, 0.3428], ["Ga", 0.002, 0.4944, 0.9986], ["Ga", 0.1707, 0.8348, 0.9997], ["Ga", 0.0026, 0.0002, 0.9983], ["Ga", 0.1704, 0.33, 0.999], ["Ga", 0.333, 0.6665, 0.9984], ["Ga", 0.3283, 0.1625, 0.003], ["Ga", 0.5046, 0.5011, 0.002], ["Ga", 0.6735, 0.8327, 0.9993], ["Ga", 0.5106, 0.011, 0.0039], ["Ga", 0.6648, 0.3162, 0.0017], ["Ga", 0.8402, 0.6656, 0.0008], ["Ga", 0.8416, 0.166, 0.9975], ["N", 0.1658, 0.6649, 0.0128], ["N", 0.338, 0.9992, 0.0142], ["N", 0.1632, 0.1646, 0.0148], ["N", 0.336, 0.5019, 0.013], ["N", 0.5023, 0.8344, 0.011], ["N", 0.5024, 0.3301, 0.0142], ["N", 0.6734, 0.667, 0.0144], ["N", 0.8373, 0.9985, 0.0134], ["N", 0.6791, 0.1633, 0.0168], ["N", 0.8328, 0.4919, 0.0118], ["N", 0.0047, 0.8347, 0.0135], ["N", 0.0059, 0.3336, 0.0132], ["Ga", 0.1662, 0.6661, 0.0551], ["Ga", 0.3333, 0.9995, 0.0564], ["Ga", 0.1649, 0.1664, 0.0561], ["Ga", 0.3328, 0.4998, 0.0553], ["Ga", 0.5005, 0.8325, 0.0552], ["Ga", 0.5006, 0.3332, 0.0561], ["Ga", 0.668, 0.6673, 0.0559], ["Ga", 0.8344, 0.0006, 0.055], ["Ga", 0.6693, 0.1666, 0.0573], ["Ga", 0.8337, 0.4989, 0.0552], ["Ga", 0.0008, 0.8346, 0.0554], ["Ga", 0.0003, 0.3329, 0.055], ["N", 0.0, 0.5, 0.0693], ["N", 0.1667, 0.8333, 0.0693], ["N", 0.0, 0.0, 0.0693], ["N", 0.1667, 0.3333, 0.0693], ["N", 0.3333, 0.6667, 0.0693], ["N", 0.3333, 0.1667, 0.0693], ["N", 0.5, 0.5, 0.0693], ["N", 0.6667, 0.8333, 0.0693], ["N", 0.5, 0.0, 0.0693], ["N", 0.6667, 0.3333, 0.0693], ["N", 0.8333, 0.6667, 0.0693], ["N", 0.8333, 0.1667, 0.0693], ["Ga", 0.0, 0.5, 0.1112], ["Ga", 0.1667, 0.8333, 0.1112], ["Ga", 0.0, 0.0, 0.1112], ["Ga", 0.1667, 0.3333, 0.1112], ["Ga", 0.3333, 0.6667, 0.1112], ["Ga", 0.3333, 0.1667, 0.1112], ["Ga", 0.5, 0.5, 0.1112], ["Ga", 0.6667, 0.8333, 0.1112], ["Ga", 0.5, 0.0, 0.1112], ["Ga", 0.6667, 0.3333, 0.1112], ["Ga", 0.8333, 0.6667, 0.1112], ["Ga", 0.8333, 0.1667, 0.1112], ["N", 0.1667, 0.6667, 0.1249], ["N", 0.3333, 1.0, 0.1249], ["N", 0.1667, 0.1667, 0.1249], ["N", 0.3333, 0.5, 0.1249], ["N", 0.5, 0.8333, 0.1249], ["N", 0.5, 0.3333, 0.1249], ["N", 0.6667, 0.6667, 0.1249], ["N", 0.8333, 1.0, 0.1249], ["N", 0.6667, 0.1667, 0.1249], ["N", 0.8333, 0.5, 0.1249], ["N", 0.0, 0.8333, 0.1249], ["N", 1.0, 0.3333, 0.1249], ["Ga", 0.1667, 0.6667, 0.1669], ["Ga", 0.3333, 1.0, 0.1669], ["Ga", 0.1667, 0.1667, 0.1669], ["Ga", 0.3333, 0.5, 0.1669], ["Ga", 0.5, 0.8333, 0.1669], ["Ga", 0.5, 0.3333, 0.1669], ["Ga", 0.6667, 0.6667, 0.1669], ["Ga", 0.8333, 1.0, 0.1669], ["Ga", 0.6667, 0.1667, 0.1669], ["Ga", 0.8333, 0.5, 0.1669], ["Ga", 0.0, 0.8333, 0.1669], ["Ga", 1.0, 0.3333, 0.1669], ["N", 0.0, 0.5, 0.1806], ["N", 0.1667, 0.8333, 0.1806], ["N", 0.0, 0.0, 0.1806], ["N", 0.1667, 0.3333, 0.1806], ["N", 0.3333, 0.6667, 0.1806], ["N", 0.3333, 0.1667, 0.1806], ["N", 0.5, 0.5, 0.1806], ["N", 0.6667, 0.8333, 0.1806], ["N", 0.5, 0.0, 0.1806], ["N", 0.6667, 0.3333, 0.1806], ["N", 0.8333, 0.6667, 0.1806], ["N", 0.8333, 0.1667, 0.1806], ["Ga", 0.0, 0.5, 0.2225], ["Ga", 0.1667, 0.8333, 0.2225], ["Ga", 0.0, 0.0, 0.2225], ["Ga", 0.1667, 0.3333, 0.2225], ["Ga", 0.3333, 0.6667, 0.2225], ["Ga", 0.3333, 0.1667, 0.2225], ["Ga", 0.5, 0.5, 0.2225], ["Ga", 0.6667, 0.8333, 0.2225], ["Ga", 0.5, 0.0, 0.2225], ["Ga", 0.6667, 0.3333, 0.2225], ["Ga", 0.8333, 0.6667, 0.2225], ["Ga", 0.8333, 0.1667, 0.2225], ["N", 0.1667, 0.6667, 0.2362], ["N", 0.3333, 1.0, 0.2362], ["N", 0.1667, 0.1667, 0.2362], ["N", 0.3333, 0.5, 0.2362], ["N", 0.5, 0.8333, 0.2362], ["N", 0.5, 0.3333, 0.2362], ["N", 0.6667, 0.6667, 0.2362], ["N", 0.8333, 1.0, 0.2362], ["N", 0.6667, 0.1667, 0.2362], ["N", 0.8333, 0.5, 0.2362], ["N", 0.0, 0.8333, 0.2362], ["N", 1.0, 0.3333, 0.2362], ["H", 0.3333, 1.0, 0.258], ["H", 0.1667, 0.1667, 0.258], ["H", 0.3333, 0.5, 0.258], ["H", 0.5, 0.8333, 0.258], ["H", 0.6667, 0.6667, 0.258], ["H", 0.6667, 0.1667, 0.258], ["H", 0.8333, 0.5, 0.258], ["H", 0.0, 0.8333, 0.258], ["H", 1.0, 0.3333, 0.258], ["Sc", 0.6867, 0.6492, 0.9408], ["Sc", 0.8488, 0.5101, 0.6637], ["N", 0.5086, 0.7635, 0.8786], ["O", 0.3077, 0.9059, 0.6912], ["O", 0.6544, 0.8255, 0.6418], ["O", 0.307, 0.6688, 0.639], ["Al", 0.9348, 0.0651, 0.7553], ["O", 0.838, 0.3047, 0.8934], ["N", 0.675, 0.6844, 0.8459], ["O", 0.3919, 0.4164, 0.805], ["Al", 0.7223, 0.2906, 0.8631], ["N", 0.8444, 0.4015, 0.834], ["N", 0.7827, 0.3443, 0.6937], ["O", 0.0222, 0.4849, 0.7333], ["O", 0.0082, 0.4886, 0.9563], ["O", 0.1833, 0.8556, 0.9605], ["O", 0.783, 0.5844, 0.7214], ["Sc", 0.8215, 0.9963, 0.9361], ["Sc", 0.0221, 0.3144, 0.8897], ["Al", 0.1165, 0.4396, 0.7088], ["N", 0.4074, 0.2604, 0.9113], ["N", 0.1437, 0.9966, 0.9045], ["O", 0.8513, 0.1963, 0.6403], ["Sc", 0.3357, 0.5451, 0.667], ["Sc", 0.5012, 0.31, 0.9508], ["O", 0.6115, 0.704, 0.7938], ["N", 0.5698, 0.0989, 0.864], ["Al", 0.0867, 0.7842, 0.78], ["O", 0.7223, 0.7634, 0.6879], ["Al", 0.6732, 0.7405, 0.8825], ["O", 0.2938, 0.4882, 0.7151], ["Al", 0.9842, 0.9738, 0.8853], ["O", 0.4496, 0.156, 0.7998], ["N", 0.0705, 0.3148, 0.8483], ["Al", 0.3573, 0.0068, 0.6574], ["Sc", 0.2873, 0.1946, 0.7829], ["O", 0.8725, 0.1922, 0.7461], ["O", 0.8219, 0.8925, 0.7412], ["O", 0.6715, 0.0187, 0.915], ["O", 0.2211, 0.4943, 0.908], ["Al", 0.4283, 0.6583, 0.7292], ["O", 0.0401, 0.68, 0.9174], ["Sc", 0.2409, 0.7707, 0.9311], ["O", 0.6673, 0.3531, 0.6398], ["O", 0.3827, 0.9197, 0.9067], ["O", 0.295, 0.5796, 0.8243], ["Sc", 0.2603, 0.2719, 0.7199], ["O", 0.0166, 0.6742, 0.6871], ["Al", 0.7549, 0.1938, 0.7184], ["Al", 0.2275, 0.578, 0.7889], ["Al", 0.827, 0.502, 0.8042], ["N", 0.8284, 0.8309, 0.9065], ["O", 0.468, 0.7241, 0.6913], ["Al", 0.1722, 0.4835, 0.9455], ["O", 0.6933, 0.8169, 0.9605], ["O", 0.1609, 0.5496, 0.6801], ["Sc", 0.5006, 0.7231, 0.8316], ["N", 0.5936, 0.1721, 0.7377], ["Al", 0.3949, 0.5699, 0.8896], ["O", 0.526, 0.5005, 0.9631], ["Al", 0.5746, 0.411, 0.899], ["Al", 0.9988, 0.3982, 0.826], ["Sc", 0.4659, 0.3148, 0.6544], ["Al", 0.8968, 0.5472, 0.9368], ["Sc", 0.5586, 0.4736, 0.8358], ["O", 0.1751, 0.339, 0.9588], ["O", 0.4384, 0.3697, 0.6918], ["Al", 0.1506, 0.0032, 0.8301], ["O", 0.5368, 0.896, 0.8102], ["Sc", 0.6316, 0.8687, 0.7734], ["O", 0.3084, 0.1729, 0.9647], ["Al", 0.2593, 0.3982, 0.8315], ["Sc", 0.484, 0.9815, 0.7168], ["Sc", 0.0191, 0.1946, 0.6596], ["Sc", 0.5903, 0.2894, 0.7732], ["Al", 0.9515, 0.5992, 0.7228], ["O", 0.2967, 0.6522, 0.9582], ["N", 0.8384, 0.1652, 0.9581], ["O", 0.998, 0.0287, 0.642], ["O", 0.1963, 0.1867, 0.8226], ["Sc", 0.5825, 0.3234, 0.7121], ["O", 0.593, 0.2058, 0.9673], ["O", 0.0536, 0.7655, 0.7418], ["O", 0.324, 0.1333, 0.6382], ["N", 0.9744, 0.9574, 0.845], ["Sc", 0.6781, 0.1789, 0.6612], ["O", 0.8083, 0.6533, 0.6407], ["Al", 0.6328, 0.8645, 0.6797], ["O", 0.1497, 0.957, 0.7935], ["O", 0.6209, 0.3819, 0.8653], ["Sc", 0.1284, 0.8871, 0.7047], ["O", 0.0682, 0.2657, 0.7004], ["O", 0.8688, 0.6706, 0.9604], ["O", 0.5046, 0.0151, 0.6391], ["O", 0.0089, 0.0039, 0.958], ["O", 0.558, 0.5729, 0.9033], ["O", 0.9995, 0.1334, 0.9032], ["O", 0.6536, 0.4666, 0.8006], ["O", 0.8187, 0.4079, 0.7724], ["Sc", 0.194, 0.1714, 0.9315], ["Sc", 0.9924, 0.1299, 0.823], ["Al", 0.7399, 0.7209, 0.7241], ["O", 0.189, 0.0798, 0.7059], ["Al", 0.4809, 0.5177, 0.7717], ["N", 0.0688, 0.398, 0.7912], ["O", 0.2018, 0.8455, 0.6413], ["O", 0.4938, 0.1689, 0.6798], ["O", 0.1988, 0.3519, 0.6417], ["O", 0.3563, 0.5826, 0.7658], ["Al", 0.5404, 0.9463, 0.8887], ["Al", 0.9461, 0.3644, 0.763], ["Al", 0.6795, 0.6851, 0.6532], ["O", 0.5152, 0.5315, 0.6421], ["Sc", 0.7232, 0.2067, 0.9327], ["O", 0.5736, 0.6365, 0.7402], ["O", 0.1848, 0.7079, 0.7874], ["O", 0.2814, 0.9914, 0.8481], ["N", 0.7093, 0.4445, 0.9273], ["N", 0.6706, 0.0347, 0.6937], ["Al", 0.1566, 0.6752, 0.6574], ["O", 0.4898, 0.8382, 0.7428], ["O", 0.3808, 0.4583, 0.8608], ["Sc", 0.3474, 0.0687, 0.8887], ["O", 0.8546, 0.0044, 0.7916], ["Sc", 0.4579, 0.0207, 0.8267], ["N", 0.443, 0.335, 0.7533], ["Sc", 0.0203, 0.8497, 0.934], ["Sc", 0.8185, 0.7906, 0.8155], ["O", 0.1204, 0.1656, 0.7577], ["O", 0.0042, 0.5501, 0.637], ["O", 0.9222, 0.6896, 0.8001]]}, "structure_after_r2scan": {"lattice_angstrom": [[9.567, 5.524, 0.0], [-9.567, 5.524, 0.0], [0.0, 0.0, 46.696]], "sites_fractional": [["Ga", 0.0018, 0.5047, 0.5994], ["Ga", 0.169, 0.8355, 0.6018], ["Ga", 0.999, 0.0036, 0.6034], ["Ga", 0.1741, 0.3391, 0.6021], ["Ga", 0.3314, 0.6714, 0.6008], ["Ga", 0.3248, 0.1581, 0.5987], ["Ga", 0.5019, 0.5093, 0.6007], ["Ga", 0.6661, 0.8404, 0.6018], ["Ga", 0.4997, 0.0019, 0.5999], ["Ga", 0.6674, 0.3379, 0.6], ["Ga", 0.8352, 0.6677, 0.6013], ["Ga", 0.8376, 0.1727, 0.601], ["N", 0.167, 0.671, 0.5861], ["N", 0.3327, 0.998, 0.5856], ["N", 0.1643, 0.1687, 0.587], ["N", 0.3362, 0.5061, 0.5873], ["N", 0.5003, 0.8354, 0.5872], ["N", 0.496, 0.3359, 0.5886], ["N", 0.6697, 0.6734, 0.5878], ["N", 0.8321, 0.0029, 0.5877], ["N", 0.6686, 0.171, 0.5872], ["N", 0.8327, 0.5024, 0.5863], ["N", 0.0014, 0.8366, 0.5889], ["N", 0.006, 0.3387, 0.5876], ["Ga", 0.1671, 0.6678, 0.545], ["Ga", 0.3329, 0.9988, 0.5447], ["Ga", 0.1654, 0.1668, 0.5455], ["Ga", 0.3332, 0.5005, 0.5455], ["Ga", 0.5002, 0.8333, 0.5455], ["Ga", 0.4992, 0.3338, 0.5457], ["Ga", 0.6674, 0.6681, 0.5457], ["Ga", 0.8333, 0.0001, 0.5459], ["Ga", 0.6672, 0.1671, 0.5454], ["Ga", 0.8334, 0.5007, 0.5449], ["Ga", 0.0007, 0.8343, 0.5463], ["Ga", 0.0012, 0.334, 0.5456], ["N", 0.0, 0.5, 0.5315], ["N", 0.1667, 0.8333, 0.5315], ["N", 0.0, 0.0, 0.5315], ["N", 0.1667, 0.3333, 0.5315], ["N", 0.3333, 0.6667, 0.5315], ["N", 0.3333, 0.1667, 0.5315], ["N", 0.5, 0.5, 0.5315], ["N", 0.6667, 0.8333, 0.5315], ["N", 0.5, 0.0, 0.5315], ["N", 0.6667, 0.3333, 0.5315], ["N", 0.8333, 0.6667, 0.5315], ["N", 0.8333, 0.1667, 0.5315], ["Ga", 0.0, 0.5, 0.4896], ["Ga", 0.1667, 0.8333, 0.4896], ["Ga", 0.0, 0.0, 0.4896], ["Ga", 0.1667, 0.3333, 0.4896], ["Ga", 0.3333, 0.6667, 0.4896], ["Ga", 0.3333, 0.1667, 0.4896], ["Ga", 0.5, 0.5, 0.4896], ["Ga", 0.6667, 0.8333, 0.4896], ["Ga", 0.5, 0.0, 0.4896], ["Ga", 0.6667, 0.3333, 0.4896], ["Ga", 0.8333, 0.6667, 0.4896], ["Ga", 0.8333, 0.1667, 0.4896], ["N", 0.1667, 0.6667, 0.4759], ["N", 0.3333, 1.0, 0.4759], ["N", 0.1667, 0.1667, 0.4759], ["N", 0.3333, 0.5, 0.4759], ["N", 0.5, 0.8333, 0.4759], ["N", 0.5, 0.3333, 0.4759], ["N", 0.6667, 0.6667, 0.4759], ["N", 0.8333, 1.0, 0.4759], ["N", 0.6667, 0.1667, 0.4759], ["N", 0.8333, 0.5, 0.4759], ["N", 0.0, 0.8333, 0.4759], ["N", 1.0, 0.3333, 0.4759], ["Ga", 0.1667, 0.6667, 0.434], ["Ga", 0.3333, 1.0, 0.434], ["Ga", 0.1667, 0.1667, 0.434], ["Ga", 0.3333, 0.5, 0.434], ["Ga", 0.5, 0.8333, 0.434], ["Ga", 0.5, 0.3333, 0.434], ["Ga", 0.6667, 0.6667, 0.434], ["Ga", 0.8333, 1.0, 0.434], ["Ga", 0.6667, 0.1667, 0.434], ["Ga", 0.8333, 0.5, 0.434], ["Ga", 0.0, 0.8333, 0.434], ["Ga", 1.0, 0.3333, 0.434], ["N", 0.0, 0.5, 0.4203], ["N", 0.1667, 0.8333, 0.4203], ["N", 0.0, 0.0, 0.4203], ["N", 0.1667, 0.3333, 0.4203], ["N", 0.3333, 0.6667, 0.4203], ["N", 0.3333, 0.1667, 0.4203], ["N", 0.5, 0.5, 0.4203], ["N", 0.6667, 0.8333, 0.4203], ["N", 0.5, 0.0, 0.4203], ["N", 0.6667, 0.3333, 0.4203], ["N", 0.8333, 0.6667, 0.4203], ["N", 0.8333, 0.1667, 0.4203], ["Ga", 0.0, 0.5, 0.3784], ["Ga", 0.1667, 0.8333, 0.3784], ["Ga", 0.0, 0.0, 0.3784], ["Ga", 0.1667, 0.3333, 0.3784], ["Ga", 0.3333, 0.6667, 0.3784], ["Ga", 0.3333, 0.1667, 0.3784], ["Ga", 0.5, 0.5, 0.3784], ["Ga", 0.6667, 0.8333, 0.3784], ["Ga", 0.5, 0.0, 0.3784], ["Ga", 0.6667, 0.3333, 0.3784], ["Ga", 0.8333, 0.6667, 0.3784], ["Ga", 0.8333, 0.1667, 0.3784], ["N", 0.1667, 0.6667, 0.3647], ["N", 0.3333, 1.0, 0.3647], ["N", 0.1667, 0.1667, 0.3647], ["N", 0.3333, 0.5, 0.3647], ["N", 0.5, 0.8333, 0.3647], ["N", 0.5, 0.3333, 0.3647], ["N", 0.6667, 0.6667, 0.3647], ["N", 0.8333, 1.0, 0.3647], ["N", 0.6667, 0.1667, 0.3647], ["N", 0.8333, 0.5, 0.3647], ["N", 0.0, 0.8333, 0.3647], ["N", 1.0, 0.3333, 0.3647], ["H", 0.3333, 1.0, 0.3428], ["H", 0.1667, 0.1667, 0.3428], ["H", 0.3333, 0.5, 0.3428], ["H", 0.5, 0.8333, 0.3428], ["H", 0.6667, 0.6667, 0.3428], ["H", 0.6667, 0.1667, 0.3428], ["H", 0.8333, 0.5, 0.3428], ["H", 0.0, 0.8333, 0.3428], ["H", 1.0, 0.3333, 0.3428], ["Ga", 0.9994, 0.4928, 0.9985], ["Ga", 0.1673, 0.832, 0.9996], ["Ga", 0.9974, 0.9967, 0.9984], ["Ga", 0.1666, 0.3271, 0.9994], ["Ga", 0.3302, 0.6653, 0.9981], ["Ga", 0.3211, 0.1569, 0.0034], ["Ga", 0.5002, 0.4979, 0.0017], ["Ga", 0.6676, 0.831, 0.9994], ["Ga", 0.5091, 0.0187, 0.9996], ["Ga", 0.6606, 0.313, 0.0025], ["Ga", 0.8345, 0.6622, 0.0006], ["Ga", 0.8372, 0.1643, 0.997], ["N", 0.163, 0.6625, 0.0129], ["N", 0.334, 0.996, 0.0142], ["N", 0.1578, 0.1617, 0.0152], ["N", 0.333, 0.5001, 0.0131], ["N", 0.4984, 0.837, 0.0102], ["N", 0.4979, 0.3262, 0.0141], ["N", 0.6687, 0.6644, 0.0143], ["N", 0.8332, 0.9963, 0.0132], ["N", 0.677, 0.1622, 0.0169], ["N", 0.8296, 0.4899, 0.0119], ["N", 0.0001, 0.831, 0.0133], ["N", 0.0025, 0.3317, 0.0131], ["Ga", 0.166, 0.6659, 0.055], ["Ga", 0.3337, 0.9988, 0.0559], ["Ga", 0.1641, 0.1661, 0.0562], ["Ga", 0.3324, 0.4999, 0.0552], ["Ga", 0.4999, 0.8342, 0.0542], ["Ga", 0.5, 0.3328, 0.056], ["Ga", 0.6675, 0.6672, 0.0557], ["Ga", 0.8338, 0.0005, 0.0547], ["Ga", 0.6685, 0.1655, 0.057], ["Ga", 0.8335, 0.4987, 0.0552], ["Ga", 0.0004, 0.8343, 0.0552], ["Ga", 0.9996, 0.3324, 0.0548], ["N", 0.0, 0.5, 0.0693], ["N", 0.1667, 0.8333, 0.0693], ["N", 0.0, 0.0, 0.0693], ["N", 0.1667, 0.3333, 0.0693], ["N", 0.3333, 0.6667, 0.0693], ["N", 0.3333, 0.1667, 0.0693], ["N", 0.5, 0.5, 0.0693], ["N", 0.6667, 0.8333, 0.0693], ["N", 0.5, 0.0, 0.0693], ["N", 0.6667, 0.3333, 0.0693], ["N", 0.8333, 0.6667, 0.0693], ["N", 0.8333, 0.1667, 0.0693], ["Ga", 0.0, 0.5, 0.1112], ["Ga", 0.1667, 0.8333, 0.1112], ["Ga", 0.0, 0.0, 0.1112], ["Ga", 0.1667, 0.3333, 0.1112], ["Ga", 0.3333, 0.6667, 0.1112], ["Ga", 0.3333, 0.1667, 0.1112], ["Ga", 0.5, 0.5, 0.1112], ["Ga", 0.6667, 0.8333, 0.1112], ["Ga", 0.5, 0.0, 0.1112], ["Ga", 0.6667, 0.3333, 0.1112], ["Ga", 0.8333, 0.6667, 0.1112], ["Ga", 0.8333, 0.1667, 0.1112], ["N", 0.1667, 0.6667, 0.1249], ["N", 0.3333, 1.0, 0.1249], ["N", 0.1667, 0.1667, 0.1249], ["N", 0.3333, 0.5, 0.1249], ["N", 0.5, 0.8333, 0.1249], ["N", 0.5, 0.3333, 0.1249], ["N", 0.6667, 0.6667, 0.1249], ["N", 0.8333, 1.0, 0.1249], ["N", 0.6667, 0.1667, 0.1249], ["N", 0.8333, 0.5, 0.1249], ["N", 0.0, 0.8333, 0.1249], ["N", 1.0, 0.3333, 0.1249], ["Ga", 0.1667, 0.6667, 0.1669], ["Ga", 0.3333, 1.0, 0.1669], ["Ga", 0.1667, 0.1667, 0.1669], ["Ga", 0.3333, 0.5, 0.1669], ["Ga", 0.5, 0.8333, 0.1669], ["Ga", 0.5, 0.3333, 0.1669], ["Ga", 0.6667, 0.6667, 0.1669], ["Ga", 0.8333, 1.0, 0.1669], ["Ga", 0.6667, 0.1667, 0.1669], ["Ga", 0.8333, 0.5, 0.1669], ["Ga", 0.0, 0.8333, 0.1669], ["Ga", 1.0, 0.3333, 0.1669], ["N", 0.0, 0.5, 0.1806], ["N", 0.1667, 0.8333, 0.1806], ["N", 0.0, 0.0, 0.1806], ["N", 0.1667, 0.3333, 0.1806], ["N", 0.3333, 0.6667, 0.1806], ["N", 0.3333, 0.1667, 0.1806], ["N", 0.5, 0.5, 0.1806], ["N", 0.6667, 0.8333, 0.1806], ["N", 0.5, 0.0, 0.1806], ["N", 0.6667, 0.3333, 0.1806], ["N", 0.8333, 0.6667, 0.1806], ["N", 0.8333, 0.1667, 0.1806], ["Ga", 0.0, 0.5, 0.2225], ["Ga", 0.1667, 0.8333, 0.2225], ["Ga", 0.0, 0.0, 0.2225], ["Ga", 0.1667, 0.3333, 0.2225], ["Ga", 0.3333, 0.6667, 0.2225], ["Ga", 0.3333, 0.1667, 0.2225], ["Ga", 0.5, 0.5, 0.2225], ["Ga", 0.6667, 0.8333, 0.2225], ["Ga", 0.5, 0.0, 0.2225], ["Ga", 0.6667, 0.3333, 0.2225], ["Ga", 0.8333, 0.6667, 0.2225], ["Ga", 0.8333, 0.1667, 0.2225], ["N", 0.1667, 0.6667, 0.2362], ["N", 0.3333, 1.0, 0.2362], ["N", 0.1667, 0.1667, 0.2362], ["N", 0.3333, 0.5, 0.2362], ["N", 0.5, 0.8333, 0.2362], ["N", 0.5, 0.3333, 0.2362], ["N", 0.6667, 0.6667, 0.2362], ["N", 0.8333, 1.0, 0.2362], ["N", 0.6667, 0.1667, 0.2362], ["N", 0.8333, 0.5, 0.2362], ["N", 0.0, 0.8333, 0.2362], ["N", 1.0, 0.3333, 0.2362], ["H", 0.3333, 1.0, 0.258], ["H", 0.1667, 0.1667, 0.258], ["H", 0.3333, 0.5, 0.258], ["H", 0.5, 0.8333, 0.258], ["H", 0.6667, 0.6667, 0.258], ["H", 0.6667, 0.1667, 0.258], ["H", 0.8333, 0.5, 0.258], ["H", 0.0, 0.8333, 0.258], ["H", 1.0, 0.3333, 0.258], ["Sc", 0.6725, 0.6434, 0.9409], ["Sc", 0.8448, 0.5025, 0.6644], ["N", 0.4974, 0.7458, 0.8785], ["O", 0.3048, 0.8983, 0.6913], ["O", 0.6531, 0.819, 0.6423], ["O", 0.3045, 0.6625, 0.6395], ["Al", 0.9287, 0.064, 0.7546], ["O", 0.8217, 0.2856, 0.8922], ["N", 0.658, 0.6545, 0.8469], ["O", 0.3759, 0.3971, 0.8044], ["Al", 0.7026, 0.2688, 0.8626], ["N", 0.8162, 0.374, 0.832], ["N", 0.7706, 0.334, 0.6939], ["O", 0.019, 0.4826, 0.7333], ["O", 0.0036, 0.484, 0.9565], ["O", 0.1688, 0.8394, 0.9604], ["O", 0.789, 0.5883, 0.7224], ["Sc", 0.8093, 0.988, 0.9359], ["Sc", 0.0078, 0.301, 0.8898], ["Al", 0.1148, 0.4356, 0.7095], ["N", 0.394, 0.2429, 0.9124], ["N", 0.1282, 0.9826, 0.9053], ["O", 0.8493, 0.1944, 0.6403], ["Sc", 0.3332, 0.5399, 0.668], ["Sc", 0.4871, 0.2922, 0.9518], ["O", 0.6325, 0.7347, 0.7964], ["N", 0.5496, 0.0783, 0.865], ["Al", 0.084, 0.7748, 0.7811], ["O", 0.7155, 0.7527, 0.689], ["Al", 0.6585, 0.7201, 0.8826], ["O", 0.2917, 0.4831, 0.7156], ["Al", 0.9675, 0.9573, 0.8859], ["O", 0.4359, 0.1455, 0.8013], ["N", 0.0551, 0.3068, 0.8483], ["Al", 0.3533, 0.0018, 0.6577], ["Sc", 0.2706, 0.1775, 0.7834], ["O", 0.8698, 0.1916, 0.7448], ["O", 0.8181, 0.889, 0.7419], ["O", 0.6535, 0.0013, 0.9154], ["O", 0.2082, 0.4813, 0.9081], ["Al", 0.4292, 0.65, 0.7312], ["O", 0.0189, 0.6644, 0.9171], ["Sc", 0.2193, 0.7481, 0.9307], ["O", 0.6648, 0.3478, 0.6399], ["O", 0.3625, 0.8954, 0.9066], ["O", 0.2938, 0.5707, 0.8246], ["Sc", 0.2488, 0.2585, 0.7192], ["O", 0.0155, 0.669, 0.6874], ["Al", 0.7458, 0.1846, 0.7184], ["Al", 0.2258, 0.5757, 0.7897], ["Al", 0.8087, 0.4838, 0.8028], ["N", 0.8121, 0.8138, 0.9073], ["O", 0.4655, 0.721, 0.6929], ["Al", 0.1644, 0.4724, 0.9457], ["O", 0.6821, 0.8089, 0.9608], ["O", 0.1574, 0.5429, 0.6804], ["Sc", 0.4982, 0.7159, 0.8309], ["N", 0.5806, 0.152, 0.7379], ["Al", 0.3813, 0.5522, 0.8888], ["O", 0.5166, 0.4874, 0.9631], ["Al", 0.5624, 0.3925, 0.9001], ["Al", 0.9796, 0.3855, 0.8257], ["Sc", 0.4615, 0.3093, 0.6545], ["Al", 0.8813, 0.5311, 0.9373], ["Sc", 0.5379, 0.4458, 0.8358], ["O", 0.1653, 0.328, 0.9594], ["O", 0.432, 0.3618, 0.6919], ["Al", 0.1318, 0.991, 0.8308], ["O", 0.5252, 0.8926, 0.8118], ["Sc", 0.6364, 0.8889, 0.7767], ["O", 0.2942, 0.1593, 0.9654], ["Al", 0.2442, 0.3852, 0.8313], ["Sc", 0.4793, 0.9601, 0.717], ["Sc", 0.0165, 0.1907, 0.6597], ["Sc", 0.5753, 0.2691, 0.7731], ["Al", 0.9534, 0.6002, 0.7236], ["O", 0.2885, 0.6414, 0.9583], ["N", 0.8243, 0.1592, 0.9576], ["O", 0.9941, 0.0259, 0.6414], ["O", 0.1749, 0.1725, 0.8226], ["Sc", 0.5679, 0.3032, 0.712], ["O", 0.5638, 0.1691, 0.9688], ["O", 0.0591, 0.7641, 0.7425], ["O", 0.3214, 0.1283, 0.6378], ["N", 0.9543, 0.9395, 0.8457], ["Sc", 0.673, 0.171, 0.6613], ["O", 0.8055, 0.647, 0.6411], ["Al", 0.6314, 0.857, 0.6803], ["O", 0.1351, 0.9452, 0.7945], ["O", 0.6048, 0.3615, 0.8662], ["Sc", 0.1258, 0.8801, 0.7046], ["O", 0.0662, 0.2624, 0.7004], ["O", 0.8511, 0.6555, 0.9603], ["O", 0.5003, 0.0102, 0.6389], ["O", 0.9964, 0.9939, 0.9583], ["O", 0.5441, 0.5533, 0.9038], ["O", 0.9817, 0.1172, 0.9031], ["O", 0.6384, 0.4606, 0.799], ["O", 0.8015, 0.392, 0.7709], ["Sc", 0.1808, 0.1578, 0.932], ["Sc", 0.9713, 0.1156, 0.8249], ["Al", 0.7359, 0.7153, 0.7259], ["O", 0.1801, 0.0711, 0.7027], ["Al", 0.4611, 0.4851, 0.7698], ["N", 0.0604, 0.4033, 0.7915], ["O", 0.1993, 0.8401, 0.6415], ["O", 0.4867, 0.1611, 0.6792], ["O", 0.1978, 0.3467, 0.6418], ["O", 0.3521, 0.5693, 0.7669], ["Al", 0.5224, 0.9252, 0.889], ["Al", 0.9382, 0.3602, 0.7626], ["Al", 0.6775, 0.6786, 0.654], ["O", 0.5131, 0.5265, 0.6423], ["Sc", 0.7038, 0.1918, 0.9315], ["O", 0.5681, 0.616, 0.7416], ["O", 0.199, 0.7172, 0.7884], ["O", 0.2619, 0.9801, 0.8491], ["N", 0.6942, 0.4131, 0.9288], ["N", 0.6681, 0.0273, 0.6937], ["Al", 0.1539, 0.6695, 0.6578], ["O", 0.4925, 0.8284, 0.7446], ["O", 0.3617, 0.4334, 0.8612], ["Sc", 0.3312, 0.05, 0.8894], ["O", 0.8509, 0.0281, 0.7904], ["Sc", 0.4354, 0.0036, 0.8275], ["N", 0.4265, 0.3109, 0.7528], ["Sc", 0.0057, 0.836, 0.9346], ["Sc", 0.8051, 0.7617, 0.8175], ["O", 0.1139, 0.1564, 0.7562], ["O", 0.001, 0.5443, 0.6375], ["O", 0.9179, 0.6699, 0.8001]]}, "definitions": "The barrier for holes is the channel's valence edge less the insulator's, and that for electrons is the insulator's conduction edge less the channel's. By our own rule, the glass's valence edge passes over one filled level for every 20 anions, which in oxides usually puts it 0.2 to 0.7 eV under the highest, and with nitrogen can put it further. Its conduction edge passes over up to as many empty levels that are spread over fewer than ten atoms.", "run_times": ["r²SCAN and HSE06 on the channel's crystal (4 atoms): 11 s on 16 vCPUs (Intel Xeon).", "melt, quench and vibrations of the glass with PET-MAD, 6 runs (118 atoms): 1,931 to 2,620 s each on 4 vCPUs (AMD EPYC).", "r²SCAN relaxation of the glass in the DFT code, 6 runs (118 atoms): 122 to 388 s each on 16 vCPUs (AMD EPYC).", "levels of the glass in the DFT code, once with HSE06 and twice with dielectric-dependent PBE0, 6 runs (118 atoms): 204 to 395 s each on 16 vCPUs (AMD EPYC, Intel Xeon).", "melt and quench of the insulator on the channel with PET-MAD, 10 runs (299 atoms): 754 to 1,615 s each on 16 vCPUs (AMD EPYC, Intel Xeon).", "r²SCAN relaxation of the stack in the DFT code, 10 runs (389 atoms): 342 to 970 s each on 16 vCPUs (Intel Xeon)."]}